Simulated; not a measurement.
{"formula": "Ba3Ge2B6O16", "space_group": "P-1", "property": "pair of antisites", "of": {"defect": "B and Ge on each other's sites", "charge": 0}, "method": {"name": "r²SCAN supercell, relaxed in a fixed cell", "program": "dft", "known_error": "It wasn't checked against measurement; in our tests larger cells changed it by up to 0.52 eV, and may change it by more where the two atoms aren't neighbours or leave their sites."}, "notes": ["Two nearby atoms of unlike elements, from among B, Ba and Ge, were exchanged in a supercell of 108 atoms that repeats every 10.7 Å, and all atoms were relaxed in the fixed cell.", "Only the neutral defect was calculated, though in a crystal with a gap a charged one may cost less.", "An element's sites are numbered in the order in which the structure lists them.", "The remaining notes are on the crystal's structure and ground state.", "The gap in r²SCAN is typically 20 to 30% too narrow, by our tests."], "structure": {"cell": {"a": 5.107, "b": 7.649, "c": 8.636, "alpha": 77.4, "beta": 77.34, "gamma": 88.23}, "sites": [["Ba", "1a", 0, 0, 0], ["Ba", "2i", 0.1185, 0.5788, 0.7406], ["Ge", "2i", 0.2708, 0.1696, 0.558], ["B", "2i", 0.3093, 0.7559, 0.2948], ["B", "2i", 0.4604, 0.3044, 0.9729], ["B", "2i", 0.4702, 0.0918, 0.2464], ["O", "2i", 0.0178, 0.7178, 0.3717], ["O", "2i", 0.1944, 0.3221, 0.9956], ["O", "2i", 0.2673, 0.1765, 0.3556], ["O", "2i", 0.2899, 0.9555, 0.6783], ["O", "2i", 0.3668, 0.9392, 0.2034], ["O", "2i", 0.3707, 0.6333, 0.1805], ["O", "2i", 0.4129, 0.7749, 0.9027], ["O", "2i", 0.4604, 0.7031, 0.4261]], "relaxed_in": "r²SCAN", "starting_structure": "a measured one from the Crystallography Open Database"}, "values": {"energy_to_exchange_two_nearby_atoms_eV": 0.94}, "ground_state": {"method": "r²SCAN", "program": "dft", "energy_above_hull_meV_per_atom": 0, "magnetic_order": "none"}, "notes_on_the_results": {"notes": ["The cheapest pair that stays exchanged is B1–Ge (3.05 Å), whose exchange takes 0.94 eV.", "The mean distance to the atoms that were nearest to each site goes from 1.48 to 1.74 Å with Ge on B1's site (4 O) and from 1.75 to 1.50 Å with B on Ge's site (4 O). The distances that shorten by 0.4 Å or more, to under 3.6 Å, are 3 O–O from 2.92 to 2.47 Å and 1 B–O from 3.81 to 3.35 Å.", "The crystal's gap in r²SCAN is 5.08 eV, and the swap leaves no level deep in it, and no free electrons or holes. Its filled levels lie up to about 0.1 eV above the valence band.", "A learned potential (PET-OMat) gave DFT its first guesses, and found no other low minimum by pushing the atoms around this pair, leaving aside any in which it goes back. Also relaxed: B1–Ge (2.85 Å), 0.12 eV higher; B3–Ge (2.85 Å), 0.15 eV higher; B3–Ge (2.82 Å), 0.60 eV higher; B1–Ba2 (3.83 Å), 6.30 eV higher; B1–Ba1 (4.10 Å) from a pushed guess, 7.82 eV higher. B1–Ba1 (3.46 Å) and B1–Ba2 (3.71 Å) don't count, since on relaxing one of the two atoms goes back to its own site. Further pairs were relaxed only with that potential, which puts B2–Ge (4.25 Å), B2–Ge (4.81 Å), B2–Ba1 (3.57 Å) and 10 more higher, though it can misrank them, but can't rule out B2–Ba2 (3.31 Å)."]}, "run_times": {"this_property": ["The learned potential PET-OMat, relaxations of a supercell with an antisite pair, 2 runs (108 atoms): 4.0 min (1 defect position) and 6.1 min (21 defect positions) on 16 vCPUs (AMD EPYC).", "r²SCAN relaxation in a fixed cell, 10 runs (108 atoms, 8 k-points): from 25 s (6 steps) to 6.0 min (35 steps) on 16 vCPUs, summing to 23 min.", "r²SCAN single point, 20 runs (108 atoms): from 29 s (8 k-points, spin-polarised) to 2.3 min (18 k-points) on 16 vCPUs, summing to 25 min.", "r²SCAN single point, 2 runs (27 atoms): 49 s (32 k-points) and 1.9 min (72 k-points) on 4 vCPUs (Intel Xeon).", "Together these used 16 vCPU-hours.", "Its runs, timed or not, include those on the perfect crystal."]}}